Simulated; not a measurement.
{"formula": "CoC4O4·6H2O", "space_group": "P2_1/c", "property": "orbital make-up of the electronic states", "method": {"name": "r²SCAN+U+rVV10 (U = 2.3 eV on Co), with Löwdin's projections of the states", "program": "our DFT code", "known_error": "In our tests on eleven compounds of Cr to Ni, VASP's U, which acts on other orbitals than our DFT code's, gave the d states 1 to 9 points more of the valence edge, in one made the lowest empty state another band's, and moved the d states' centre up by up to 0.4 eV and the anion's p down by up to 0.6 in the five where those were compared, while another choice of orbitals often changes a share by 10 to 60% of itself."}, "notes": ["Our DFT code projects the states on free atoms' orbitals, made orthogonal by Löwdin's method, and our own script averages over energy, so counts and shares are approximate.", "A shell's centre is the mean energy of the middle 80% of its filled states, over all its element's atoms, and its marks are the means around their 10% and 90% points. Its count includes its share of the bonds, so a formally empty shell has one too.", "Energies are from the valence-band top, and states are counted down to −12 eV. A shell may have gaps between its marks, so its centre is a mean and needn't be a level. Weight in a distant band can pull a mark far out, and the centre too.", "The U lowers the filled states of the shell that it acts on and raises the empty ones, so these figures depend on its size.", "The shares of the highest filled and the lowest empty state are means over any states that are degenerate with them. Those within 0.3 eV can differ, since a flatter band nearby can outweigh that state.", "The rest of the states lies in shells that aren't named, such as most elements' outer s, or in no orbital, as between the atoms. Most metals' empty p shells aren't projected on, so their neighbours' counts and shares take in part of that weight.", "The remaining notes are on the crystal's structure and ground state.", "In our tests on oxides, the gap in r²SCAN with a U missed measured ones by 0.5 eV on average, and was about as often too wide as too narrow.", "r²SCAN+U+rVV10 can choose the wrong magnetic order, or give one to a crystal that really has none."], "caution": "Some of these results are doubtful; see the notes after them.", "values": {"filled_shells": {"Co 3d": {"electrons_per_atom": 7.2, "centre_eV": -1.93, "lower_mark_eV": -5.0, "upper_mark_eV": -0.1}, "H 1s": {"electrons_per_atom": 0.4, "centre_eV": -7.48, "lower_mark_eV": -8.4, "upper_mark_eV": -4.5}, "C 2p": {"electrons_per_atom": 2.3, "centre_eV": -5.12, "lower_mark_eV": -10.8, "upper_mark_eV": -1.2}, "O 2p": {"electrons_per_atom": 4.9, "centre_eV": -4.04, "lower_mark_eV": -8.0, "upper_mark_eV": -1.3}}, "shares_within_0.3_eV_of_the_valence_band_top_percent": {"Co 3d": 68, "O 2p": 26, "C 2p": 4, "the rest": 1}, "shares_within_0.3_eV_of_the_conduction_band_bottom_percent": {"C 2p": 60, "O 2p": 33, "Co 3d": 3, "the rest": 3}, "shares_of_the_highest_filled_state_percent": {"Co 3d": 77, "O 2p": 20, "C 2p": 2, "the rest": 1}, "shares_of_the_lowest_empty_state_percent": {"C 2p": 58, "O 2p": 32, "Co 3d": 7, "the rest": 4}, "other_spins_edge_below_the_valence_band_top_eV": 0.08, "other_spins_edge_above_the_conduction_band_bottom_eV": 0.02, "top_and_bottom_have_opposite_spins": false}, "structure": {"cell": {"a": 8.939, "b": 10.305, "c": 4.987, "beta": 95.78}, "sites": [["Co", "2a", 0, 0, 0], ["H", "4e", 0.0048, 0.2456, 0.8156], ["H", "4e", 0.1457, 0.5685, 0.0805], ["H", "4e", 0.1656, 0.1801, 0.8772], ["H", "4e", 0.2237, 0.6359, 0.343], ["H", "4e", 0.3765, 0.7254, 0.6752], ["H", "4e", 0.4865, 0.6655, 0.4808], ["C", "4e", 0.3137, 0.0562, 0.2507], ["C", "4e", 0.4436, 0.0166, 0.4317], ["O", "4e", 0.0619, 0.1656, 0.7979], ["O", "4e", 0.1243, 0.6117, 0.2491], ["O", "4e", 0.1879, 0.0066, 0.2895], ["O", "4e", 0.3351, 0.1354, 0.0677], ["O", "4e", 0.3813, 0.6936, 0.4913]], "relaxed_in": "r²SCAN+U+rVV10 (U = 2.3 eV on Co)", "starting_structure": "a calculated one from the Open Quantum Materials Database"}, "ground_state": {"method": "r²SCAN+U+rVV10", "program": "our DFT code", "energy_above_hull_meV_per_atom": 121, "magnetic_order": "ferromagnetic", "kind_of_order_is_decided_in_this_method": false}, "notes_on_the_results": {"notes": ["What a shell has below the lowest energy that is counted, as in the 2s bands of N, O and F, is left out, so its count can be short. That limit may run through a band here, so the marks and centres of C 2p may depend on it.", "The remaining notes are on the crystal's structure and ground state.", "The magnetic order is undecided, since the lowest states are too close to rank with confidence.", "The electrons with a U may settle in several states, and this is the lowest that a search found in this cell."]}, "run_times": {"this_property": ["Our DFT code, r²SCAN+U+rVV10 single point with density of states (54 atoms, 45 k-points, 462-point k-mesh for the density of states, spin-polarised): 4.3 min on 16 vCPUs (Intel Xeon)."]}}